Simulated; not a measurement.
{"formula": "HfB2", "space_group": "P6/mmm", "property": "thermal expansion", "method": {"name": "the quasi-harmonic approximation to first order (Grüneisen's relation), by finite displacements in r²SCAN", "program": "The DFT code for the forces and stresses, with our own scripts for the phonons and their sums", "known_error": "In our test of r²SCAN on 24 metals, mostly elements, the mean coefficient near 300 K was typically 10% from the measured one, and nine in ten were within 27%, while along an axis r²SCAN and PBEsol differed by up to 7 × 10⁻⁶/K in seven metals, and by 17 in a layered one."}, "notes": ["The phonons are frozen waves at 2 special wavevectors, in supercells of up to 12 atoms, with the crystal pulled and pushed by up to 0.8%.", "The modes and the stiffness are kept as at 0 K, so above 300 K a real crystal's coefficient usually rises further than these do.", "The full quasi-harmonic approximation, which lets the crystal soften as it swells and here, as a simplification, takes each frequency as a straight line in the strain, is no surer than the first order.", "In our test, a finer set of wavevectors typically moved the Grüneisen parameter of a group of modes by under 0.1, but by up to 0.4, and its mean frequency by up to 6%.", "The listed modes are at the volume of 0 K, and their Grüneisen parameters are for pressure from all sides. A single mode's is less sure than a group's, above all at a low frequency.", "In a metal the axes are much less sure than their mean.", "Left out are defects, melting and other changes of phase, and any anharmonicity beyond the modes' shift with strain.", "A mean coefficient is over the directions, and at one temperature unless a range is named. The bulk moduli are Reuss's bound. Those at 0 and 300 K are the static lattice's at those temperatures' volumes, so they have only the softening that comes from swelling. The modes are grouped by frequency, and their Grüneisen parameters are weighted by heat capacity. Those, the thermal pressures and any compliances are at the volume of 0 K with zero-point motion, and the mean coefficient is the thermal pressure over three times the modulus there.", "Wavevectors q are in the reciprocal axes of the conventional cell.", "The values leave out spin–orbit coupling."], "values": {"mean_linear_expansion_at_300_K_1e-6_per_K": 5.0, "expansion_by_axis_at_300_K_1e-6_per_K": {"a": 4.4, "b": 4.4, "c": 6.2}, "thermal_pressure_by_axis_at_300_K_MPa_per_K": {"a": 3.7, "b": 3.7, "c": 3.8}, "compliances_at_0_K_per_TPa": {"S11 + S12": 1.65, "S13": -0.44, "S33": 2.46}, "mean_linear_expansion_by_temperature_1e-6_per_K": {"100 K": 1.8, "200 K": 3.6, "300 K": 5.0, "400 K": 5.9, "500 K": 6.4, "700 K": 6.9, "1000 K": 7.3, "1300 K": 7.4}, "mean_linear_expansion_from_300_to_1000_K_1e-6_per_K": 6.6, "fully_quasi_harmonic_expansion_at_300_K_1e-6_per_K": 5.1, "mean_gruneisen_parameter_at_300_K": 1.38, "mean_frequency_by_third_of_the_modes_cm-1": {"lowest": 165, "middle": 543, "highest": 718}, "gruneisen_parameter_by_third_of_the_modes": {"lowest": 1.5, "middle": 1.3, "highest": 1.3}, "part_of_mean_expansion_by_third_of_the_modes_1e-6_per_K": {"lowest": 2.6, "middle": 1.4, "highest": 1.0}, "thermal_pressure_at_300_K_MPa_per_K": 3.7, "zero_point_swelling_percent_of_volume": 0.75, "volume_at_300_K_Å3_per_atom": 9.98, "density_at_300_K_g_per_cm3": 11.1, "static_bulk_modulus_GPa": 255, "bulk_modulus_at_0_K_GPa": 249, "bulk_modulus_at_300_K_GPa": 247, "heat_capacity_at_constant_pressure_at_300_K_J_per_K_mol_atoms": 16.3, "specific_heat_at_300_K_J_per_g_K": 0.245, "electrons_part_of_heat_capacity_J_per_K_mol_atoms": 0.1, "calculated_wavevectors": [{"at": "q = (1/4, 0, 1/4)", "percent_of_zone": 50.0, "modes_as_cm-1_and_gruneisen_parameter": [[137, 1.3], [146, 1.4], [174, 1.73], [478, 1.2], [520, 1.55], [547, 1.32], [591, 1.14], [767, 1.49], [807, 1.25]]}, {"at": "q = (1/4, 1/4, 1/4)", "percent_of_zone": 50.0, "modes_as_cm-1_and_gruneisen_parameter": [[168, 1.6], [172, 1.43], [196, 1.43], [551, 1.35], [573, 1.2], [586, 1.01], [637, 1.25], [746, 1.18], [757, 1.62]]}]}, "measured": ["The measured linear thermal expansion is 6 × 10⁻⁶/K, along c, at 300 K, by x-ray diffraction, on a powder (Lonnberg, Journal of the Less-Common Metals, 1988).", "The measured linear thermal expansion is 5.2 × 10⁻⁶/K, in the basal plane, at 300 K, by x-ray diffraction, on a powder (Lonnberg, Journal of the Less-Common Metals, 1988).", "Measured: bulk modulus 282 GPa (powder, radial X-ray diffraction under pressure).", "Measured: bulk modulus 210 GPa (298 K, derived from measured Young's and shear moduli; common value for TiB2, ZrB2 and HfB2).", "Measured: bulk modulus 222 GPa.", "Measured: density 11.2 g/cm³ (hexagonal, theoretical density).", "Measured: density 11.2 g/cm³ (ceramic, bulk density).", "Measured: heat capacity 49.45 J/(mol K) (AlB2 type).", "Measured: heat capacity 49.45 J/(mol K), or 16.483 J/(K·mol of atoms) (AlB2 type).", "Measured: heat capacity 49.44 J/(mol K), or 16.48 J/(K·mol of atoms) (295.76 K, zone-refined sample).", "Measured: linear thermal expansion coefficient 6.3 10⁻⁶/K (hexagonal).", "Measured: linear thermal expansion coefficient 6.39 10⁻⁶/K (polycrystal, in the basal plane, 298 to 1023 K, high-temperature X-ray diffraction).", "Measured: linear thermal expansion coefficient 5.3 10⁻⁶/K (hexagonal, ceramic, 293 to 1273 K).", "Measured: linear thermal expansion coefficient 6.3 10⁻⁶/K (300 to 1300 K).", "Measured: linear thermal expansion coefficient 6.81 10⁻⁶/K (polycrystal, along c, 298 to 1023 K, high-temperature X-ray diffraction).", "Measured: volume 9.90 Å³/atom (diffraction)."], "structure": {"cell": {"a": 3.136, "c": 3.479}, "sites": [["Hf", "1a", 0, 0, 0], ["B", "2d", "1/3", "2/3", 0.5]], "relaxed_in": "r²SCAN", "starting_structure": "a measured one from the Crystallography Open Database"}, "ground_state": {"method": "r²SCAN", "program": "dft", "energy_above_hull_meV_per_atom": 0, "magnetic_order": "none"}, "notes_on_the_results": {"notes": ["The wavevectors were chosen by the learned potentials PET-OMAD and PET-MAD, which give 5.4 and 10.8 × 10⁻⁶/K for the mean coefficient, on structures that the potentials relaxed and DFT didn't. In our tests such a set typically missed a denser one's mean coefficient by 1%, and one time in ten by 4%, and an axis by three times as much.", "No mode at these wavevectors has a negative Grüneisen parameter.", "In DFT the crystal has no imaginary mode at the wavevectors that were calculated for these numbers, near the volume that zero-point motion gives it. The electrons are smeared by 0.25 eV, which can hide an instability that comes from states near the Fermi level. The crystal is stable throughout the zone in the learned potentials PET-OMAD, PET-MAD and PET-OMat, on structures that the potentials relaxed and DFT didn't.", "A separate calculation of its harmonic spectrum, by frozen waves, found no imaginary mode at its own wavevectors."]}, "run_times": {"this_property": ["The learned potential PET-OMAD, relaxation, and quasi-harmonic phonons in supercells (3-atom unit cell): 51 s on 4 vCPUs (Intel Xeon).", "The learned potential PET-MAD, relaxation, and quasi-harmonic phonons in supercells (3-atom unit cell): 70 s on 4 vCPUs (Intel Xeon).", "The learned potential PET-OMat, relaxation, and quasi-harmonic phonons in supercells (3-atom unit cell): 51 s on 4 vCPUs (Intel Xeon).", "r²SCAN single point, 10 runs (3 atoms, 5,508 k-points): 5 to 10 s each on 4 vCPUs (AMD EPYC), summing to 69 s.", "r²SCAN single point, 24 runs (12 atoms): from 8 s (245 k-points) to 15 s (252 k-points) on 16 vCPUs (AMD EPYC), summing to 4.2 min.", "Together these used 84 vCPU-minutes."]}}